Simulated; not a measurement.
{"formula": "Y7Co2Te2", "space_group": "Imm2", "property": "magnetic ground state among collinear orders", "method": {"name": "r²SCAN", "program": "dft", "known_error": "On metals of V to Ni other than oxides and halides in our tests, it told rightly whether a magnet has a net moment or is an antiferromagnet in 82 of 96, made strong magnets' net moments 14% too large on average, and gave moments to 13 of 22 that have no magnetic order. Its competing phases and elements may have used any of our builds. Put on one zero, their energies agreed within 0.13 meV per atom in nine of ten, but about one magnetic run in fifty ended in another state."}, "notes": ["The moments are spins alone, and a site's is that within a sphere whose radius is about 0.4 of its atom's shortest bond.", "A label such as Y2 counts that element's sites, in the structure's order.", "The values with spin–orbit coupling rest on a further run, with no atom moved and the spins started along c. All the others leave it out.", "Plain r²SCAN's moments in the antiferromagnetic metals that we tested were about right where the measured ones are large, but 1 to 2 μB too high where those are about 2 μB or less. Plain r²SCAN also gives moments, small or large, to many metals that have no magnetic order."], "caution": "Some of these results are doubtful; see the notes after them.", "structure": {"cell": {"a": 3.856, "b": 15.886, "c": 9.646}, "sites": [["Y", "2a", 0, 0, 0], ["Y", "4d", 0, 0.1289, 0.4162], ["Y", "4d", 0, 0.312, 0.6194], ["Y", "4d", 0, 0.3551, 0.2683], ["Co", "4d", 0, 0.2415, 0.9168], ["Te", "2a", 0, 0, 0.6654], ["Te", "2b", 0, 0.5, 0.7573]], "relaxed_in": "r²SCAN", "starting_structure": "a calculated one, made by putting other elements into a structure from the Materials Project or the Crystallography Open Database and relaxing it with the learned potential PET-OMat"}, "values": {"magnetic_order": "antiferromagnetic", "kind_of_order_is_decided_in_this_method": true, "net_moment_μB_per_formula_unit": 0.0, "site_moments_μB": {"Y2": [0.06, -0.06], "Y3": [0.11, -0.11], "Y4": [0.14, -0.14], "Co": [1.38, -1.38]}, "with_spin_orbit": {"sizes_of_spin_moments_μB": {"Co": 1.38}}, "without_it_on_the_same_k_points": {"sizes_of_spin_moments_μB": {"Co": 1.38}}, "list_of_orders": [{"order": "the ground state's order (spins opposed in none of the Co–Co pairs at 3.86 Å, all at 5.23 Å and all at 7.59 Å)", "energy_meV_per_magnetic_atom": -36}, {"order": "spins opposed in none of the Co–Co pairs at 3.86 Å, half at 5.23 Å and none at 7.59 Å", "energy_meV_per_magnetic_atom": -18.7}, {"order": "spins opposed in none of the Co–Co pairs at 3.86 Å, half at 5.23 Å and all at 7.59 Å", "energy_meV_per_magnetic_atom": -17.8}, {"order": "spins opposed in none of the Co–Co pairs at 3.86 Å, all at 5.23 Å and none at 7.59 Å", "energy_meV_per_magnetic_atom": -5.5}, {"order": "parallel spins on Co", "energy_meV_per_magnetic_atom": 0}, {"order": "spins opposed in all of the Co–Co pairs at 3.86 Å, half at 5.23 Å and all at 7.59 Å (1.1 μB on Co)", "energy_meV_per_magnetic_atom": 81}]}, "ground_state": {"method": "r²SCAN", "program": "dft", "energy_above_hull_meV_per_atom": 14}, "notes_on_the_results": {"notes": ["By their coarse meshes of k-points, the list's energies can be several meV off.", "Spins are parallel out to 3.86 Å, and opposed in all of the Co–Co pairs at 5.20 Å and in all at 7.54 Å. The spins form alternating (011) layers, 4.0 to 4.3 Å apart.", "This is the lowest state found from nine collinear starts. The list's distances and energies, per Co, are from rougher runs with fewer k-points, on the structure relaxed from parallel spins. With the two compared states relaxed and with the full k-points, this state lies 36 meV per Co below the state whose large Co spins are parallel. The list leaves out further states, from −0.9 up."]}}